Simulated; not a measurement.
{"formula": "Ti3FeRh4", "space_group": "C2/m", "property": "orbital make-up of the electronic states", "method": {"name": "r²SCAN, with Löwdin's projections of the states", "program": "our DFT code", "known_error": "In our tests on 61 crystals, our DFT code and VASP agreed within 0.05 eV on a centre and 1 point on a share nine times in ten, but another choice of orbitals often changes a share by 10 to 60% of itself, and typically moves a centre by 0.1 eV, or by 0.3 for an early metal's d and 0.7 for a metal's p."}, "notes": ["Our DFT code projects the states on free atoms' orbitals, made orthogonal by Löwdin's method, and our own script averages over energy, so counts and shares are approximate.", "A shell's centre is the mean energy of the middle 80% of its filled states, over all its element's atoms, and its marks are the means around their 10% and 90% points. Its count includes its share of the bonds, so a formally empty shell has one too.", "Energies are from the Fermi level, and states are counted down to −12 eV, or −17 for Ti 3d. A shell may have gaps between its marks, so its centre is a mean and needn't be a level. Weight in a distant band can pull a mark far out, and the centre too.", "Densities of states are of both spins, and are converged to about 5%, except beside narrow peaks and in dips. Those at the Fermi level are averaged over about 0.1 eV, so beside a steep edge they take in its tail.", "The rest of the states lies in shells that aren't named, such as most elements' outer s, or in no orbital, as between the atoms. Most metals' empty p shells aren't projected on, so their neighbours' counts and shares take in part of that weight.", "The remaining notes are on the crystal's structure and ground state.", "r²SCAN puts the magnetic metals Cr, Fe and Co too low in energy beside many of their compounds, so one that has been made can seem unstable, most of all where that element is among its competing phases.", "r²SCAN can give a metal moments that are too large, or that the real one lacks, and can choose the wrong order."], "caution": "The crystal's structure or ground state is in some doubt; see the notes after the results.", "values": {"filled_shells": {"Ti 3d": {"electrons_per_atom": 2.8, "centre_eV": -2.78, "lower_mark_eV": -4.9, "upper_mark_eV": -0.5}, "Fe 3d": {"electrons_per_atom": 6.5, "centre_eV": -3.22, "lower_mark_eV": -5.0, "upper_mark_eV": -0.8}, "Rh 4d": {"electrons_per_atom": 8.3, "centre_eV": -3.36, "lower_mark_eV": -5.0, "upper_mark_eV": -1.7}}, "states_at_the_fermi_level_per_eV_per_atom": 0.63, "mean_states_per_eV_per_atom_in_ranges_from_the_fermi_level": {"−1.5 to 0 eV": 0.58, "−0.3 to 0 eV": 0.45, "0 to 0.3 eV": 0.72, "0 to 1.5 eV": 1.26}, "shares_at_the_fermi_level_percent": {"Ti 3d": 41, "Rh 4d": 23, "Fe 3d": 21, "the rest": 15}, "states_at_the_fermi_level_per_eV_per_atom_of_its_element": {"Ti 3d": 0.7, "Fe 3d": 1.04, "Rh 4d": 0.29}}, "structure": {"cell": {"a": 7.944, "b": 4.131, "c": 7.835, "beta": 117.18}, "sites": [["Ti", "2a", 0, 0, 0], ["Ti", "4i", 0.2175, 0, 0.7251], ["Fe", "2d", 0, 0.5, 0.5], ["Rh", "4i", 0.1359, 0, 0.3642], ["Rh", "4i", 0.3838, 0, 0.116]], "relaxed_in": "r²SCAN", "starting_structure": "a calculated one from the Alexandria database"}, "ground_state": {"method": "r²SCAN", "program": "our DFT code", "energy_above_hull_meV_per_atom": 26, "magnetic_order": "ferromagnetic", "kind_of_order_is_decided_in_this_method": false}, "notes_on_the_results": {"notes": ["Within 1.5 eV of the Fermi level the density of states, per eV and atom and averaged over about 0.1 eV, is highest (1.67) at +1.10 eV. Within 1.5 eV of the Fermi level it is lowest (0.39) at −0.20 eV.", "The remaining notes are on the crystal's structure and ground state.", "The crystal's relaxation began in space group R-3m with 8 atoms in the primitive cell, and didn't keep that symmetry.", "The magnetic order is undecided, since an order that lay near or below parallel spins in rougher runs has no final run on this structure."]}, "run_times": {"this_property": ["Our DFT code, r²SCAN single point with density of states (16 atoms, 225 k-points, 1,600-point k-mesh for the density of states, spin-polarised): 3.6 min on 16 vCPUs (AMD EPYC)."]}}